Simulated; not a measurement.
{"formula": "Hf4Bi2SbP", "space_group": "P-3m1", "property": "Bader charges", "method": {"name": "r²SCAN, with Bader's analysis of the density", "program": "our DFT code", "known_error": "In our tests on over 100 crystals, our DFT code's and VASP's mean charges of an element differed by 0.01 e in the median, and by about 0.3 e at most, in perchlorates, where our DFT code's match a calculation with all the electrons."}, "notes": ["Sites are numbered by element in the order of the structure's list, and are given only where an element's atoms differ by 0.05 e or more.", "A Bader charge is not an oxidation state: in a salt it's usually smaller, and in an alloy it also counts how the atoms share the space.", "Our own script averages the atoms' charges, and gives any maximum of the density on a bond between two like atoms of a non-metal or metalloid to those atoms.", "Electrons between the atoms, as in an electride, count as an atom's unless the density has a maximum there.", "The values leave out spin–orbit coupling."], "structure": {"cell": {"a": 3.966, "c": 13.585}, "sites": [["Hf", "2d", "1/3", "2/3", 0.1225], ["Hf", "2d", "1/3", "2/3", 0.4093], ["Bi", "2d", "1/3", "2/3", 0.7378], ["Sb", "1a", 0, 0, 0], ["P", "1b", 0, 0, 0.5]], "relaxed_in": "r²SCAN", "starting_structure": "a calculated one from the Open Quantum Materials Database"}, "values": {"mean_charges_e": {"Hf": 1.52, "Bi": -1.23, "Sb": -1.6, "P": -2.01}, "charges_of_unlike_sites_e": {"Hf1": 1.47, "Hf2": 1.57}, "mean_basin_volumes_Å3": {"Hf": 15.7, "Bi": 33.4, "Sb": 31.3, "P": 24.2}}, "ground_state": {"method": "r²SCAN", "program": "our DFT code", "energy_above_hull_meV_per_atom": 66, "magnetic_order": "none"}, "run_times": {"this_property": ["Our DFT code, r²SCAN single point with Bader charges (8 atoms, 588 k-points): 57 s on 4 vCPUs (Intel Xeon)."]}}